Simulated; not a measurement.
{"formula": "NbVC2", "space_group": "R-3m", "property": "electric field gradients and quadrupole couplings", "method": {"name": "r²SCAN", "program": "dft", "known_error": "In our tests on 74 crystals, none a known magnet or with a U, 83 quadrupole couplings lay typically 10% from the measured ones, but small ones can be far off, and in four salts with nearly degenerate d orbitals Fe's Mössbauer splittings were mostly 1.6 to 3 times too large."}, "notes": ["The gradients are for atoms at rest. Vzz is the tensor's principal value of largest size. A coupling is the size of eQVzz/h, for the isotope's tabulated quadrupole moment Q (Stone, IAEA, INDC(NDS)-0833, 2021).", "The gradients are those of the magnetic state, whose order, uneven filling of the orbitals or slight distortion can give a site a gradient or an asymmetry that the structure's symmetry forbids. Where it makes a site's atoms differ, the largest is given. An NQR line leaves out the hyperfine field of that order, which would split it."], "caution": "Some of these results are doubtful; see the notes after them.", "structure": {"cell": {"a": 3.071, "c": 14.882}, "sites": [["Nb", "3a", 0, 0, 0], ["V", "3b", 0, 0, 0.5], ["C", "6c", 0, 0, 0.2451]], "relaxed_in": "r²SCAN", "starting_structure": "a calculated one from the Alexandria database"}, "values": {"sites": {"Nb": {"Vzz_1e21_V_per_m2": 1.19, "asymmetry": 0.08, "Vzz_axis": "along c", "isotope": "93Nb", "quadrupole_coupling_size_MHz": 9.17, "highest_NQR_line_MHz": 1.53}, "V": {"Vzz_1e21_V_per_m2": -0.74, "asymmetry": 0.18, "isotope": "51V", "quadrupole_coupling_size_MHz": 0.936, "highest_NQR_line_MHz": 0.2}, "C": {"Vzz_1e21_V_per_m2": 0.09, "asymmetry": 0.1}}}, "ground_state": {"method": "r²SCAN", "program": "dft", "energy_above_hull_meV_per_atom": 84, "magnetic_order": "antiferromagnetic", "kind_of_order_is_decided_in_this_method": false}, "notes_on_the_results": {"notes": ["By Löwdin's projections, Nb's d orbitals hold 3.94 electrons, and dxy + dx²−y² − (dxz + dyz)/2 − dz² is +0.05, with z along the axis of Vzz. These counts move charge from anions to cations, so they compare only between sites with like neighbours, and to about 0.03 electron. A positive imbalance makes Vzz more positive, but uneven p orbitals, which aren't counted, often outweigh it.", "At V and C, a coarser mesh of k-points may change the gradient by up to a quarter, or by 0.04 × 10²¹ V/m² where it is small.", "The remaining notes are on the crystal's structure and ground state.", "The magnetic order is undecided, since the lowest states are too close to rank with confidence. DFT often gives a metal weak moments that the real one lacks, so this one's may not be real."]}, "run_times": {"this_property": ["r²SCAN single point with electric field gradients, 2 runs (8 atoms, spin-polarised): 38 s (2,448 k-points) and 82 s (4,928 k-points) on 16 vCPUs (AMD EPYC).", "r²SCAN single point (8 atoms, 2,662 k-points, spin-polarised): 56 s on 16 vCPUs (AMD EPYC).", "Together these used 47 vCPU-minutes."]}}